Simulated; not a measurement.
{"formula": "NaMn3I8", "space_group": "R-3m", "property": "plasma frequency and Fermi velocity", "method": {"name": "r²SCAN+U+rVV10 (U = 1.7 eV on Mn)", "program": "The DFT code and BoltzTraP2 26.3.1", "known_error": "In our tests on 28 metals, its plasma frequencies missed the measured ones by 13% in the median and were mostly too high, most of all in the magnets Fe and FeSn, at 1.7 and 2.6 times the measured."}, "notes": ["BoltzTraP2 interpolated the bands from 417 irreducible k-points. The sums over the Fermi surface are at 300 K, without spin–orbit coupling. The plasma frequency is Drude's, unscreened. All electrons are taken to have one mean free path λ, which isn't calculated. Correlations that make electrons heavier are left out.", "These figures depend on the U, and this method can leave a real Mott insulator metallic.", "These are the figures of the magnetic order that is given, and can change much with that order.", "The remaining notes are on the crystal's structure and ground state.", "r²SCAN+U+rVV10 can choose the wrong magnetic order, or give one to a crystal that really has none."], "caution": "The crystal's structure or ground state is in some doubt; see the notes after the results.", "values": {"plasma_frequency_eV": 0.96, "rms_fermi_velocity_1e5_m_per_s": 1.28, "resistivity_times_mean_free_path_1e-16_ohm_m2": 76.7, "lowest_plasma_frequency_eV": 0.94, "highest_plasma_frequency_eV": 0.98, "resistivity_times_mean_free_path_along_best_axis_1e-16_ohm_m2": 72.2, "resistivity_times_mean_free_path_along_worst_axis_1e-16_ohm_m2": 79.1, "spin_polarisation_of_current_percent": 100}, "structure": {"cell": {"a": 8.361, "c": 20.206}, "sites": [["Na", "3a", 0, 0, 0], ["Mn", "9e", 0.5, 0, 0], ["I", "6c", 0, 0, 0.2489], ["I", "18h", 0.1579, 0.8421, 0.5844]], "relaxed_in": "r²SCAN+U+rVV10 (U = 1.7 eV on Mn)", "starting_structure": "a calculated one from the Alexandria database"}, "ground_state": {"method": "r²SCAN+U+rVV10", "program": "dft", "energy_above_hull_meV_per_atom": 54, "magnetic_order": "ferromagnetic"}, "notes_on_the_results": {"notes": ["The plasma frequency is 0.94 eV in the ab plane and 0.98 along c, with a root mean square of 0.96.", "The resistivity times λ is 79.1 × 10⁻¹⁶ Ω m² in the ab plane and 72.2 along c, with a harmonic mean of 76.7.", "The mean plasma frequency is 0.96 eV for the majority spin and 0.00 eV for the minority spin, which add in squares. In these sums the two spins have 0.73 and 0.00 states per eV and atom. With one relaxation time, the current's spin polarisation is 100%, in favour of the majority spin.", "The remaining notes are on the crystal's structure and ground state.", "The ground state's Fermi level lies about 0.1 eV below a gap of about 2.7 eV, with 1 hole between them for every 12 atoms.", "The crystal comes out as a metal with its U, which suits insulators: a U favours moments, and an order of charges or orbitals that would open a gap can be missed."]}, "run_times": {"this_property": ["r²SCAN+U+rVV10 single point with band energies, 7 runs (12 atoms, 400 k-points, spin-polarised): from 19 s (bands at 65 k-points) to 2.5 min (bands at 320 k-points) on 16 vCPUs, summing to 10 min.", "BoltzTraP2, band interpolation and Boltzmann transport, 4 runs (12 atoms, 14 bands): from 2 s (65 irreducible k-points) to 3 s (417 irreducible k-points) on 4 vCPUs, summing to 10 s.", "Together these used 2.8 vCPU-hours."]}}